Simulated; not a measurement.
{"formula": "MnCrSb2O8", "space_group": "Cmmm", "property": "magnetic ground state among collinear orders", "method": {"name": "r²SCAN+U (U = 1.7 eV on Mn and 1 eV on Cr)", "program": "dft", "known_error": "On oxides and halides with a U in our tests, it told rightly whether a magnet has a net moment or is an antiferromagnet in 158 of 184, missed measured ordered moments by 0.3 μB on average, and gave an order to 10 of 11 that really have none. Its competing phases and elements may have used any of our builds. Put on one zero, their energies agreed within 0.13 meV per atom in nine of ten, but about one magnetic run in fifty ended in another state."}, "notes": ["The moments are spins alone, and a site's is that within a sphere whose radius is about 0.4 of its atom's shortest bond.", "The values with spin–orbit coupling rest on a further run, with no atom moved and the spins started along c. All the others leave it out.", "In our tests on oxides, the gap in r²SCAN with a U missed measured ones by 0.5 eV on average, and was about as often too wide as too narrow."], "caution": "Some of these results are doubtful; see the notes after them.", "structure": {"cell": {"a": 6.42, "b": 6.768, "c": 6.093}, "sites": [["Mn", "2a", 0, 0, 0], ["Cr", "2d", 0, 0, 0.5], ["Sb", "4l", 0, 0.5, 0.2485], ["O", "4i", 0, 0.3117, 0], ["O", "4j", 0, 0.3068, 0.5], ["O", "8o", 0.1932, 0, 0.2486]], "relaxed_in": "r²SCAN+U (U = 1.7 eV on Mn and 1 eV on Cr)", "starting_structure": "a calculated one from the Alexandria database"}, "values": {"magnetic_order": "antiferromagnetic", "kind_of_order_is_decided_in_this_method": true, "net_moment_μB_per_formula_unit": 0.0, "site_moments_μB": {"Mn": [3.39, -3.39], "Cr": [2.42, -2.42]}, "with_spin_orbit": {"sizes_of_spin_moments_μB": {"Mn": 3.38, "Cr": 2.42}}, "without_it_on_the_same_k_points": {"sizes_of_spin_moments_μB": {"Mn": 3.39, "Cr": 2.42}}, "list_of_orders": [{"order": "the ground state's order (spins opposed in all of the Cr–Mn pairs at 3.05 Å and half of the Mn–Mn pairs at 4.66 Å)", "energy_meV_per_magnetic_atom": -19.3}, {"order": "spins opposed in all of the Cr–Mn pairs at 3.05 Å and all of the Mn–Mn pairs at 4.66 Å", "energy_meV_per_magnetic_atom": -15.4}, {"order": "spins opposed in half of the Cr–Mn pairs at 3.05 Å and half of the Mn–Mn pairs at 4.66 Å", "energy_meV_per_magnetic_atom": -13.5}, {"order": "Cr opposed to Mn (spins opposed in all of the Cr–Mn pairs at 3.05 Å and none of the Mn–Mn pairs at 4.66 Å)", "energy_meV_per_magnetic_atom": -13.3}, {"order": "parallel spins", "energy_meV_per_magnetic_atom": 0}]}, "ground_state": {"method": "r²SCAN+U", "program": "dft", "energy_above_hull_meV_per_atom": 18}, "notes_on_the_results": {"notes": ["By their coarse meshes of k-points, the list's energies can be several meV off.", "Spins are opposed in all of the Cr–Mn pairs at 3.05 Å. The spins form alternating (112) layers, 2.5 Å apart.", "This is the lowest state found from nine collinear starts. The list's distances and energies, per Mn or Cr atom, are from rougher runs with fewer k-points, on the structure relaxed from parallel spins. With the two compared states relaxed and with the full k-points, this state lies 19.4 meV per Mn or Cr atom below parallel spins. The list leaves out further states, from −9.0 up.", "The electrons with a U may settle in several states, and this is the lowest that a search found in this cell."]}}